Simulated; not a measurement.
{"material": "amorphous B₅₂Si₃₅Ca₁₃ oxide", "nominal_atomic_percent": {"B": 19.92, "Ca": 4.98, "O": 61.69, "Si": 13.41}, "how_its_cells_were_made": "The learned potential PET-MAD-S 1.6 cooled 6 melts of about 100 atoms (starting temperature 3800 to 4500 K) at 100 to 120 K/ps, with its pressure corrected to DFT's, to 45% of their starting temperature, and then to 300 K in a few ps. VASP, in r²SCAN+rVV10 without spin, then relaxed each glass's atoms and volume at 0 K. Springs kept the hot anions from pairing. So fast a quench leaves more disorder than a real glass has, and the composition may really crystallise or unmix.", "caution": "Some of these results are doubtful; see the notes after them.", "cells": 6, "density": {"method": "The volume that VASP's r²SCAN+rVV10 gave after the learned potential's quench.", "known_error": "It was 4% from the measured density (root mean square) in 45 oxide glasses and dense films.", "caution": "Some of these results are doubtful; see the notes after them.", "g_per_cm3": 2.2, "notes_on_the_results": {"caution": ["In cell 1, 8% of the volume lies over 2.2 Å from any atom, where another cell of this glass has 1%. Such holes can put the density, the conductivity and the dielectric constants far under a dense film's."]}}, "thermal_conductivity": {"method": "Calculated by the harmonic theory of Allen and Feldman, in r²SCAN+rVV10 without spin, by our plane-wave PAW DFT code. That relaxed each cell's atoms again at its volume, to 0.003 eV/Å, and found its force constants by perturbation theory, at 500 eV and Γ. They were interpolated to 4×4×4 wavevectors, with the long-ranged forces of the Born charges. A mode's diffusivity sums its couplings to the others by the heat flux, and we gave that sum's delta function a Gaussian's standard deviation of 1.7 meV, which is four spacings of the lower half of the modes. The modes have Bose–Einstein statistics, and the structure is frozen at every temperature. Anharmonicity, the long free paths of sound waves, any electrons' heat and a film's interfaces are left out.", "known_error": "It usually reads low, and it failed its check on films. For about 55 bulk oxide glasses at room temperature, it gave a median 0.8 of the measured value, and 0.65 to 1.1 for eight in ten. About a quarter of those were measured as diffusivities, which we multiplied by our own heat capacities. For 19 oxide and nitride films the median was 0.8 too, but that range was 0.5 to 1.6, and it predicted the changes between one laboratory's films no better than assuming none. In–Zn and In–Ga–Zn oxides read 0.45 to 0.75, and no oxide of Hf or Zr could be checked. Other temperatures are nearly unchecked, and the cold values can be much lower still, as Si₃N₄'s was at 100 K.", "numerical_tests": "In tests on three to fourteen oxide cells each, other k-points, a higher cutoff or HSE06 moved the value at 300 K by under 2%. Twice the atoms moved Al₂O₃'s by 2%, and SiO₂'s by −1 ± 8%. VASP's force constants, with our own sum, agreed within 3% in two cells.", "cautions": ["Some of these results are doubtful; see the notes after them."], "at_300_k_w_per_m_k": 0.676, "its_standard_error_over_the_cells": 0.02, "by_cell_at_300_k_w_per_m_k": {"1": 0.669, "2": 0.727, "3": 0.652, "4": 0.738, "5": 0.589, "6": 0.679}, "thermal_diffusivity_at_300_k_mm2_per_s": 0.387, "by_temperature_w_per_m_k": {"100 K": 0.359, "150 K": 0.478, "200 K": 0.563, "250 K": 0.626, "300 K": 0.676, "400 K": 0.748, "500 K": 0.797, "600 K": 0.831}, "notes_on_the_results": {"cautions": ["In cell 1, some interpolated modes away from Γ are imaginary, and are left out."]}}, "minimum_thermal_conductivity": {"method": "Cahill and Pohl's formula, for comparison, with the speeds of sound from Voigt's averages of VASP's r²SCAN+rVV10 elastic constants. For those a learned potential proposed how the ions follow a strain.", "known_error": "For about 75 oxides and nitrides, the value at 300 K was a median 1.0 times the measured one, and 0.7 to 1.6 for eight in ten. Such cells' Young's moduli average about a fifth under the measured ones, so the speeds are probably a tenth low.", "longitudinal_and_transverse_speeds_km_per_s": [4.98, 2.85], "at_300_k_w_per_m_k": 0.94, "at_high_temperature_w_per_m_k": 1.1}, "thermodynamics": {"method": "Our harmonic sums over the same r²SCAN+rVV10 modes of our DFT code, at constant volume.", "known_error": "They weren't checked against measurements. They leave out anharmonicity, expansion, the glass transition and the configurational entropy.", "heat_capacity_j_per_g_k": {"100 K": 0.306, "150 K": 0.457, "200 K": 0.587, "250 K": 0.699, "300 K": 0.795, "400 K": 0.947, "500 K": 1.06, "600 K": 1.13}, "vibrational_entropy_at_300_k_j_per_k_and_mole_of_atoms": 14.4, "zero_point_energy_mev_per_atom": 113.0}, "vibrations": {"method": "Our sums over the same harmonic r²SCAN+rVV10 modes and Allen–Feldman diffusivities of our DFT code, with the cells pooled. A participation ratio is 1 where all atoms share a mode's energy equally.", "known_error": "They weren't checked against measurements. In four cells of various glasses, VASP's wavenumbers agreed within about 5 cm⁻¹ (root mean square). So small a cell describes the lowest band poorly, and overstates a localised mode's participation ratio.", "columns": ["per cent of the modes", "their mean diffusivity in mm²/s", "per cent of the conductivity at 300 K", "their mean participation ratio at Γ", "per cent of the infrared intensity at Γ, by the Born charges of every cell"], "by_wavenumber_per_cm": {"0 to 100": [7.5, 0.694, 23.5, 0.39, 0.2], "100 to 200": [11.9, 0.516, 26.9, 0.36, 0.8], "200 to 300": [10.7, 0.414, 18.0, 0.36, 1.8], "300 to 400": [9.9, 0.335, 12.1, 0.4, 2.5], "400 to 500": [8.4, 0.273, 7.3, 0.39, 4.1], "500 to 600": [6.9, 0.205, 3.7, 0.34, 3.3], "600 to 700": [8.1, 0.18, 3.1, 0.24, 3.9], "700 to 800": [5.8, 0.206, 2.1, 0.26, 3.9], "800 to 900": [4.7, 0.166, 1.1, 0.22, 5.7], "900 to 1000": [4.5, 0.116, 0.5, 0.17, 7.0], "1000 to 1100": [5.0, 0.129, 0.5, 0.14, 14.8], "1100 to 1200": [5.0, 0.189, 0.5, 0.16, 13.6], "1200 to 1300": [2.8, 0.151, 0.2, 0.11, 9.4], "1300 to 1400": [3.8, 0.208, 0.2, 0.11, 15.8], "1400 to 1500": [3.6, 0.246, 0.2, 0.11, 10.3], "1500 to 1600": [1.1, 0.194, 0.0, 0.07, 2.6], "1600 to 1700": [0.1, 0.001, 0.0, 0.03, 0.0], "2000 to 2100": [0.1, 0.018, 0.0, 0.02, 0.3]}}, "dielectric_response": {"method": "Perturbation theory in r²SCAN+rVV10 by our DFT code, on a shifted 2×2×2 mesh, with the ions' part from the harmonic modes at Γ. One soft mode can dominate that part in a cell, so these are medians over every cell.", "known_error": "These weren't themselves checked against measurements. In 356 oxide cells both constants were a median 2% above those of a method in VASP, whose static constant erred by about 25% against measured oxides. That one was 1.6 to 1.8 times too high for five of nine films with much La or Zr, and only 0.4 to 0.6 of the four highest measured constants, those of Nb₂O₅, SrTa₂O₆, LaLuO₃ and a bismuth borate.", "electronic_dielectric_constant": 2.24, "static_dielectric_constant": 4.81, "mean_born_charges_e": {"B": 2.21, "Ca": 2.32, "O": -1.6, "Si": 3.22}}, "notes_on_the_results": {"caution": ["In these cells, as last relaxed in r²SCAN+rVV10 by our DFT code, boron has only two neighbours within 2 Å at 1 of 120 sites. The learned potential's fast quench often leaves such atoms, which a real glass needn't have. In r²SCAN+rVV10, cells with them typically have a harmonic mode at 1,800 to 2,100 cm⁻¹, which cells without them lack."]}, "run_times": ["r²SCAN+rVV10 relaxation, perturbation theory with a field and Allen–Feldman sums in our DFT code, 6 runs (99 to 102 atoms): 373 to 428 s each on 16 vCPUs (AMD EPYC)."]}